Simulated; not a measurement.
{"formula": "TlHgCdCl5", "space_group": "C2/c", "property": "orbital make-up of the electronic states", "method": {"name": "r²SCAN+rVV10, with Löwdin's projections of the states", "program": "our DFT code", "known_error": "In our tests on 61 crystals, our DFT code and VASP agreed within 0.05 eV on a centre and 1 point on a share nine times in ten, but another choice of orbitals often changes a share by 10 to 60% of itself, and typically moves a centre by 0.1 eV, or by 0.3 for an early metal's d and 0.7 for a metal's p."}, "notes": ["Our DFT code projects the states on free atoms' orbitals, made orthogonal by Löwdin's method, and our own script averages over energy, so counts and shares are approximate.", "A shell's centre is the mean energy of the middle 80% of its filled states, over all its element's atoms, and its marks are the means around their 10% and 90% points. Its count includes its share of the bonds, so a formally empty shell has one too.", "In our tests against measurement (in arXiv:1505.05245 and arXiv:2007.11150), r²SCAN put the d states of Zn and Cd 1.6 to 3.2 eV too high.", "Energies are from the valence-band top, and states are counted down to −17 eV. A shell may have gaps between its marks, so its centre is a mean and needn't be a level. Weight in a distant band can pull a mark far out, and the centre too.", "The shares of the highest filled and the lowest empty state are means over any states that are degenerate with them. Those within 0.3 eV can differ, since a flatter band nearby can outweigh that state.", "These states are calculated without spin–orbit coupling, which would split Hg 5d and Tl 6p.", "The remaining notes are on the crystal's structure and ground state.", "Without spin–orbit coupling, the gap in r²SCAN+rVV10 of a halide of Tl or Pb is typically about 10% too narrow."], "caution": "Some of these results are doubtful; see the notes after them.", "structure": {"cell": {"a": 8.597, "b": 11.775, "c": 9.39, "beta": 109.31}, "sites": [["Tl", "4e", 0, 0.3447, 0.25], ["Hg", "4e", 0, 0.6693, 0.25], ["Cd", "4a", 0, 0, 0], ["Cl", "4e", 0, 0.0829, 0.25], ["Cl", "8f", 0.1223, 0.2015, 0.6002], ["Cl", "8f", 0.1908, 0.4331, 0.9724]], "relaxed_in": "r²SCAN+rVV10", "starting_structure": "a calculated one from the Alexandria database"}, "values": {"filled_shells": {"Tl 6s": {"electrons_per_atom": 2.0, "centre_eV": -2.59, "lower_mark_eV": -4.1, "upper_mark_eV": -0.1}, "Tl 6p": {"electrons_per_atom": 0.7, "centre_eV": null, "lower_mark_eV": null, "upper_mark_eV": -1.2}, "Hg 5d": {"electrons_per_atom": 10.0, "centre_eV": -5.37, "lower_mark_eV": -5.7, "upper_mark_eV": -3.2}, "Cd 4d": {"electrons_per_atom": 10.0, "centre_eV": -6.82, "lower_mark_eV": -7.1, "upper_mark_eV": -6.2}, "Cl 3p": {"electrons_per_atom": 5.6, "centre_eV": -1.65, "lower_mark_eV": -4.2, "upper_mark_eV": -0.5}}, "shares_within_0.3_eV_of_the_valence_band_top_percent": {"Cl 3p": 68, "Tl 6s": 27, "Hg 5d": 2, "Cd 4d": 1, "Tl 6p": 1, "the rest": 1}, "shares_within_0.3_eV_of_the_conduction_band_bottom_percent": {"Cl 3p": 28, "Tl 6p": 4, "Tl 6s": 2, "the rest": 67}, "shares_of_the_highest_filled_state_percent": {"Cl 3p": 62, "Tl 6s": 36, "Hg 5d": 1, "the rest": 1}, "shares_of_the_lowest_empty_state_percent": {"Cl 3p": 26, "Tl 6s": 3, "the rest": 71}}, "ground_state": {"method": "r²SCAN+rVV10", "program": "our DFT code", "energy_above_hull_meV_per_atom": 55, "magnetic_order": "none"}, "notes_on_the_results": {"notes": ["Part of Tl 6p lies far down, among the s bands, which pull its lower mark down to −14.3 eV, and can pull its centre too, which comes out at −4.86 eV, so neither is given as a value.", "The rest of the states lies in shells that aren't named, such as most elements' outer s, or in no orbital, as between the atoms. At the conduction-band bottom it is so large that the named shells are a poor description. Most metals' empty p shells aren't projected on, so their neighbours' counts and shares take in part of that weight."]}, "run_times": {"this_property": ["Our DFT code, r²SCAN+rVV10 single point with density of states (16 atoms, 48 k-points, 567-point k-mesh for the density of states): 63 s on 16 vCPUs (Intel Xeon)."]}}